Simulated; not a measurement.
{"formula": "CaCuPuSe3", "space_group": "Cmcm", "property": "Bader charges", "method": {"name": "r²SCAN, with Bader's analysis of the density", "program": "our DFT code", "known_error": "In our tests on over 100 crystals, our DFT code's and VASP's mean charges of an element differed by 0.01 e in the median, and by about 0.3 e at most, in perchlorates, where our DFT code's match a calculation with all the electrons."}, "notes": ["A Bader charge is not an oxidation state: in a salt it's usually smaller, and in an alloy it also counts how the atoms share the space.", "Our own script averages the atoms' charges, and gives any maximum of the density on a bond between two like atoms of a non-metal or metalloid to those atoms.", "The values leave out spin–orbit coupling.", "The remaining notes are on the crystal's structure and ground state.", "A partly filled 5f shell has several states in r²SCAN, and a calculation can end in one that is up to 0.1 eV per atom above the lowest, with another gap and another ranking of the magnetic orders.", "r²SCAN puts the filled 5f levels of plutonium too high and the empty ones too low, so the real gap may be much wider than r²SCAN's.", "r²SCAN can choose the wrong magnetic order, or give one to a crystal that really has none."], "caution": "The crystal's structure or ground state is in some doubt; see the notes after the results.", "structure": {"cell": {"a": 4.032, "b": 13.212, "c": 10.901}, "sites": [["Ca", "4c", 0, 0.2436, 0.25], ["Cu", "4c", 0, 0.5252, 0.25], ["Pu", "4a", 0, 0, 0], ["Se", "4c", 0, 0.9129, 0.25], ["Se", "8f", 0, 0.3562, 0.5794]], "relaxed_in": "r²SCAN", "starting_structure": "a calculated one from the Alexandria database"}, "values": {"mean_charges_e": {"Ca": 1.53, "Cu": 0.28, "Pu": 1.69, "Se": -1.17}, "mean_basin_volumes_Å3": {"Ca": 14.7, "Cu": 14.5, "Pu": 20.8, "Se": 31.7}}, "ground_state": {"method": "r²SCAN", "program": "our DFT code", "energy_above_hull_meV_per_atom": null, "magnetic_order": "ferromagnetic", "kind_of_order_is_decided_in_this_method": false}, "notes_on_the_results": {"notes": ["The remaining notes are on the crystal's structure and ground state.", "The ground state's moments on plutonium are the spins alone, without the orbital moments that spin–orbit coupling brings. The real moments on plutonium, and their order, may be quite different, or they may vanish.", "The magnetic order is undecided, since the lowest states are too close to rank with confidence.", "The magnetic order is in doubt, since the runs that ranked the orders may have filled the orbitals differently.", "A run with spin–orbit coupling can settle in several states, so it was started both afresh and from the saved density of a run without the coupling. The start from the density gives the values with the coupling, since it ended 24 meV per Pu atom below the fresh start, which had a gap of 0.37 eV. These starts can't rule out a still lower state. Each run that read the density was on our DFT code, and its time includes a repeat of the run that saved it."]}, "run_times": {"this_property": ["Our DFT code, r²SCAN single point with Bader charges (12 atoms, 162 k-points, spin-polarised): 7.3 min on 16 vCPUs (Intel Xeon)."]}}